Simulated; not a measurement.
{"formula": "Ca2IrPdAl4", "space_group": "Amm2", "property": "orbital make-up of the electronic states", "method": {"name": "r²SCAN, with Löwdin's projections of the states", "program": "our DFT code", "known_error": "In our tests on 61 crystals, our DFT code and VASP agreed within 0.05 eV on a centre and 1 point on a share nine times in ten, but another choice of orbitals often changes a share by 10 to 60% of itself, and typically moves a centre by 0.1 eV, or by 0.3 for an early metal's d and 0.7 for a metal's p."}, "notes": ["Our DFT code projects the states on free atoms' orbitals, made orthogonal by Löwdin's method, and our own script averages over energy, so counts and shares are approximate.", "A shell's centre is the mean energy of the middle 80% of its filled states, over all its element's atoms, and its marks are the means around their 10% and 90% points. Its count includes its share of the bonds, so a formally empty shell has one too.", "Energies are from the Fermi level, and states are counted down to −12 eV, or −17 for Al 3p. A shell may have gaps between its marks, so its centre is a mean and needn't be a level. Weight in a distant band can pull a mark far out, and the centre too.", "Densities of states are of both spins, and are converged to about 5%, except beside narrow peaks and in dips. Those at the Fermi level are averaged over about 0.1 eV, so beside a steep edge they take in its tail.", "The rest of the states lies in shells that aren't named, such as most elements' outer s, or in no orbital, as between the atoms. Most metals' empty p shells aren't projected on, so their neighbours' counts and shares take in part of that weight.", "The empty d shell of Ca is projected on for the shares, and not for the counts.", "The d shell of Ca is wide enough to take in part of the neighbours' states, so its weight at the Fermi level can be too high.", "These states are calculated without spin–orbit coupling, which would split Ir 5d."], "structure": {"cell": {"a": 7.254, "b": 4.195, "c": 10.536}, "sites": [["Ca", "2a", 0, 0, 0], ["Ca", "2b", 0.5, 0, 0.1119], ["Ir", "2a", 0, 0, 0.2732], ["Pd", "2b", 0.5, 0, 0.8385], ["Al", "4c", 0.1874, 0, 0.7251], ["Al", "4c", 0.3047, 0, 0.3872]], "relaxed_in": "r²SCAN", "starting_structure": "a calculated one from the Open Quantum Materials Database"}, "values": {"filled_shells": {"Ir 5d": {"electrons_per_atom": 8.4, "centre_eV": -2.89, "lower_mark_eV": -4.7, "upper_mark_eV": -1.3}, "Pd 4d": {"electrons_per_atom": 9.4, "centre_eV": -3.94, "lower_mark_eV": -5.2, "upper_mark_eV": -2.7}, "Al 3p": {"electrons_per_atom": 2.4, "centre_eV": -2.83, "lower_mark_eV": -6.4, "upper_mark_eV": -0.5}}, "states_at_the_fermi_level_per_eV_per_atom": 0.43, "mean_states_per_eV_per_atom_in_ranges_from_the_fermi_level": {"−1.5 to 0 eV": 0.49, "−0.3 to 0 eV": 0.43, "0 to 0.3 eV": 0.43, "0 to 1.5 eV": 0.35}, "shares_at_the_fermi_level_percent": {"Al 3p": 49, "Ca 3d": 20, "Ir 5d": 11, "Pd 4d": 3, "the rest": 16}, "states_at_the_fermi_level_per_eV_per_atom_of_its_element": {"Ca 3d": 0.35, "Ir 5d": 0.4, "Pd 4d": 0.11, "Al 3p": 0.43}}, "ground_state": {"method": "r²SCAN", "program": "our DFT code", "energy_above_hull_meV_per_atom": 28, "magnetic_order": "none"}, "notes_on_the_results": {"notes": ["Within 1.5 eV of the Fermi level the density of states, per eV and atom and averaged over about 0.1 eV, is highest (0.64) at −0.75 eV. Within 1.5 eV of the Fermi level it is lowest (0.17) at the upper end of that range."]}, "run_times": {"this_property": ["Our DFT code, r²SCAN single point with density of states, 2 runs (8 atoms, 405 k-points, 2,601-point k-mesh for the density of states): 21 to 31 s each on 16 vCPUs (AMD EPYC).", "Of these, the runs added for the analysis of the shells (methods run: r²SCAN) used 5.6 vCPU-minutes.", "Of these, the runs added for the analysis of the Fermi level (methods run: r²SCAN) used 8.3 vCPU-minutes.", "A calculation may also rest on runs that weren't added for it."]}}